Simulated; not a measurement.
{"series": "N in place of O, in a stack of amorphous SiO₂ between TiN(001) electrodes with 1.7 more O per nm², by its depth", "what_changes": "its depth", "about": "These values are gathered from the members' own records, and the series may have further members that aren't given here. A pair of members is compared in the methods that have both. The methods disagree on it if two put it in opposite orders, each by more than any stated margin, and it's otherwise too close to tell if one is within that margin. Signs are counted likewise. A percentage is null where the mean size is within the margin. Agreement between methods doesn't show that they're right.", "quantities": [{"quantity": "the formation energy at the electrode's Fermi level, with atoms from their elements, in eV", "methods_and_checks": ["Plane-wave PAW DFT, with waves that fade out about a cutoff of 510 eV and end at 561, a shifted 2×2×1 k-mesh and 0.2 eV of Gaussian smearing, extrapolated to none. The meta-GGA r²SCAN relaxed all the atoms, and so did the screened hybrid HSE06 for a defect that was put over 3.5 Å into the oxide. The other values, with the meta-GGA LAK's and the GGA PBEsol's, are single points on r²SCAN's structures. Each functional's last run had a search for lower electronic states, and a free spin unless a note says otherwise. A hybrid gives the oxide the widest gap of these, and is the least suited to the metal. Against 10 measured barriers for electrons, in stacks with stoichiometric interfaces, HSE06 was 1.34 eV off on average (42% of their size), mostly too low. That failed our check, as it did no better between like cases than predicting no change. Against 8 measured barriers for electrons, in stacks with oxidised interfaces, HSE06 was 0.80 eV off on average (25% of their size), mostly too low. That failed our check, as it did no better between like cases than predicting no change. A defect's shift of the barrier had the measured sign in 9 of 9 cases in HSE06, as a median over sites, though 7 of those medians were under 0.1 eV. No formation energy or size of a shift was checked. The members also differ in their sites' own bonding. The cell is neutral, so any charge on the defect comes from the electrodes, whose Fermi level sets it. Every value is for this cell's 8.6 × 10¹³ defects per cm², with no correction to a lone defect. Inside the oxide that density favours smaller charges, lowers a positive defect's levels and raises a negative one's. No value has vibrations or temperature."], "members": [{"member": "1.9 Å from the electrode's outer plane at interface 1, where O241 had two Si and one Ti", "HSE06": 2.83, "LAK": 2.89, "r²SCAN": 2.9, "PBEsol": 2.84}, {"member": "9.7 Å from the electrode's outer plane at interface 1, in the amorphous SiO₂, where O247 had two Si", "note": "Its charge state is −1 in HSE06. By a continuum model that is good to about a factor of two, with a charge of −1 its periodic copies raise the formation energy by roughly 0.3 eV, against a lone defect's between the same electrodes.", "HSE06": 4.66, "LAK": 4.55, "r²SCAN": 4.62}], "agreement": {"margin": 0.05, "all methods": {"on_each_member's_sign": {"agree": 2, "disagree": 0}, "on_each_pair's_order": {"agree": 1, "disagree": 0}}, "LAK against HSE06": {"on_each_member's_sign": {"agree": 2, "disagree": 0}, "on_each_pair's_order": {"agree": 1, "disagree": 0}, "mean_difference": -0.025, "mean_absolute_difference_as_percent_of_the_mean_size": 2.3, "mean_absolute_difference_in_changes_between_members_as_percent_of_their_mean_size": 9.3}, "r²SCAN against HSE06": {"on_each_member's_sign": {"agree": 2, "disagree": 0}, "on_each_pair's_order": {"agree": 1, "disagree": 0}, "mean_difference": 0.015, "mean_absolute_difference_as_percent_of_the_mean_size": 1.5, "mean_absolute_difference_in_changes_between_members_as_percent_of_their_mean_size": 6.0}}}]}